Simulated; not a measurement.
{"material": "amorphous SiO₂/largely crystalline HfO₂ with an oxide layer of 50% Al and 50% Dy", "family": "dipole layers between amorphous silica and largely crystalline hafnia", "design": {"dopant": "Al", "codopant": "Dy", "share": 50}, "added_cations_1e14_per_cm2": {"Al": 3.63, "Dy": 3.63}, "method": "Learned potentials made this structure. NEP89 quenched the two films, and PET-MAD relaxed them, and then, with every mass set to 25 u, melted the middle of the stack at 5000 K, held it at 3200 K for 4.5 ps, cooled it to 1400 K in 9 ps and then to 100 K, and relaxed it. r²SCAN in our DFT code at 500 eV (PAW, Γ point, dipole correction) then relaxed it for up to 12 steps, towards 0.12 eV/Å. Atoms tagged 0 stayed where the potentials put them, and those tagged 2 moved as one body. The undoped stacks' and crystalline oxides' values were calculated beforehand in our DFT code, with the same PAW files. A threshold shift is the vacuum step of a blank, which is the same stack with a layer of HfO₂, less this stack's. The learned potential is poor for open 4f shells, so it melted Y in place of Dy, and only the DFT relaxation tells the two apart. There Dy is trivalent, with its 4f electrons held in the core, so their levels are left out of the gap.", "check_against_measurements": "This method missed its check: for six elements, differences between mean shifts were 0.32 V off, where 0.25 was allowed and predicting no change gives 0.44. That supports a large change's direction, and not its size. The other quantities are unchecked. Measured with Al alone, in other stacks: +40 mV for each 10¹⁴/cm² (Suarez-Segovia et al., IEEE Electron Device Letters), and +0.12 V for 0.56 nm of its oxide (Zheng et al., IEEE Transactions on Electron Devices, 2022). Measured with Dy alone, in other stacks: about −0.25 V from a 1 nm cap, of which an unknown share reached the interface (Van Elshocht et al., Journal of Vacuum Science and Technology B 27, 209, 2009).", "limits": "There is no silicon channel, gate metal or fixed charge, and the layer was put at the interface by hand. The potentials have no explicit long-range electrostatics. PET-MAD's energies favour large dipoles more than r²SCAN's do, so it probably exaggerates differences between layers. The slab's free faces can set its gap. The melt's height is fixed by an assumed volume for each oxide, which the added thickness mostly repeats.", "note": "This is one small glass. Its step scatters from glass to glass by 0.6 to 1.2 V, depending on the layer, so only the mean of many is a prediction. A state's shares are as our DFT code divides it among the atoms, and another division would give other shares.", "caution": "Some of these results are doubtful; see the notes after them.", "zero_of_the_shifts": "The blank only adds HfO₂ to HfO₂, which should shift nothing, yet its vacuum step lies 0.26 ± 0.05 V from that of the stack with no layer, for an unknown cause. So the zero of these shifts is unsure by about that much, and those from the blank were mostly more negative than the measured ones. This layer's mean shift is negative from the blank and positive from the stack with no layer, so the calculation doesn't show which way it moves a threshold.", "threshold_shift_of_all_cells_V": {"mean": -0.203, "standard_error": 0.077, "cells": 127, "mean_from_the_stack_with_no_layer": 0.067}, "r2SCAN": {"vacuum_step_hafnia_less_silica_eV": -2.464, "slab_gap_eV": 3.786, "highest_filled_state_shares": {"Si": 0.02, "O": 0.95, "Hf": 0.0, "Al": 0.0, "Dy": 0.02}, "lowest_empty_state_shares": {"Si": 0.0, "O": 0.41, "Hf": 0.59, "Al": 0.0, "Dy": 0.0}, "threshold_shift_V": 0.623, "largest_force_left_eV_per_angstrom": 1.197, "dopants": {"Al": {"effective_coordination_number": 4.29, "oxygen_bond_angstrom": 1.806, "share_of_its_oxygens_on_Si": 0.07, "share_of_its_oxygens_on_Hf": 0.86}, "Dy": {"effective_coordination_number": 4.96, "oxygen_bond_angstrom": 2.254, "share_of_its_oxygens_on_Si": 0.41, "share_of_its_oxygens_on_Hf": 0.71}}, "Si_O_Si_bridges": 42, "oxygens_on_one_Si": 12, "O_O_bonds": 0}, "structure_from_the_learned_potentials": {"cell_angstrom": [10.5, 10.5, 29.0], "elements": "Si O O O O Si Si O O O Si O Si O O Si Si O Si Si O O O O O O O Si O O Si O O O O O O O Si O Si Si O O Si O Si O O O O Si O O O O Si O O O Si O O Si O O Si O O Si Si Si O O O O Hf O O Hf Hf O O O O O Hf O O O O O Hf O O O Hf O O O O O O Hf O O Hf Hf Hf O O O O O Hf O O Hf Hf Hf O O Hf O O Hf O O O O Hf Hf O O Hf O Hf O Hf Hf O Hf Hf O O O O O Al Al Al O O Dy O Al O O Dy Dy O O Dy O", "tags": "11111010010010001101010101001101001111001001101010010010000111100101101111211121121112111212112221221111212212122111111222222121212211222212222211111111111111111111", "positions_angstrom": [[1.414, 5.123, 11.875], [6.925, 8.613, 12.188], [2.603, 0.392, 11.899], [0.156, 1.14, 12.314], [0.068, 10.216, 16.159], [1.683, 9.349, 6.025], [9.405, 6.254, 9.728], [3.358, 4.165, 8.621], [4.925, 0.256, 5.783], [0.018, 5.614, 12.399], [9.61, 0.079, 6.21], [5.833, 0.377, 8.25], [3.887, 1.234, 11.45], [0.012, 7.313, 8.902], [5.95, 8.423, 5.453], [5.747, 9.278, 8.52], [8.354, 3.243, 9.985], [4.082, 2.434, 12.534], [7.364, 8.308, 6.298], [6.491, 4.639, 11.943], [2.105, 6.207, 7.869], [9.443, 5.13, 18.039], [8.967, 1.576, 6.032], [8.4, 0.455, 13.429], [4.511, 8.769, 7.574], [5.61, 8.768, 9.988], [7.072, 8.589, 7.881], [4.584, 9.181, 5.98], [8.662, 2.199, 11.197], [0.729, 9.124, 12.23], [1.116, 0.447, 8.33], [5.072, 5.412, 11.786], [8.209, 4.13, 6.722], [3.106, 8.949, 5.302], [8.818, 7.683, 13.653], [5.237, 3.039, 16.818], [6.954, 3.987, 10.493], [6.465, 3.598, 13.135], [8.014, 2.541, 6.954], [8.266, 6.064, 8.622], [8.029, 7.39, 12.26], [0.682, 6.831, 7.497], [0.907, 7.991, 6.419], [9.187, 2.992, 13.783], [5.499, 9.074, 11.548], [1.533, 2.036, 8.315], [9.192, 1.77, 12.699], [8.243, 2.182, 8.526], [1.525, 5.077, 10.251], [2.145, 10.183, 7.337], [6.48, 2.259, 6.546], [1.07, 0.019, 11.53], [10.131, 0.107, 7.767], [10.202, 5.732, 6.841], [7.486, 5.864, 12.468], [7.892, 6.78, 6.128], [8.597, 5.654, 7.072], [3.987, 2.076, 7.355], [8.492, 9.428, 5.89], [8.876, 7.264, 10.882], [2.989, 3.175, 13.474], [3.659, 6.512, 9.972], [9.452, 4.533, 9.997], [5.31, 1.259, 6.987], [0.48, 10.253, 5.331], [3.648, 1.862, 9.955], [3.064, 2.584, 8.553], [1.033, 0.01, 9.894], [4.373, 8.035, 12.073], [2.675, 5.5, 9.188], [3.957, 6.55, 11.576], [4.274, 8.662, 15.565], [7.283, 10.354, 19.842], [5.585, 1.176, 14.822], [2.07, 9.242, 21.884], [3.448, 7.49, 14.885], [4.121, 1.423, 16.142], [7.943, 1.452, 15.898], [9.068, 9.242, 21.883], [2.316, 5.919, 15.344], [2.252, 6.446, 19.378], [3.82, 8.915, 23.697], [3.954, 7.77, 19.595], [2.685, 5.784, 17.374], [10.374, 2.696, 19.532], [2.066, 1.269, 21.683], [9.008, 6.43, 19.444], [7.142, 2.5, 19.434], [3.866, 5.251, 19.942], [5.569, 3.99, 21.883], [7.618, 5.37, 15.496], [9.07, 3.993, 21.886], [5.612, 6.52, 19.536], [2.421, 2.026, 14.554], [3.819, 1.222, 23.637], [0.318, 6.475, 23.647], [3.821, 10.354, 22.166], [3.385, 9.969, 15.955], [7.319, 6.473, 23.642], [2.07, 3.993, 21.881], [0.395, 5.915, 20.036], [0.32, 0.183, 20.034], [3.969, 10.461, 20.088], [5.513, 1.34, 19.534], [0.322, 3.664, 23.696], [1.798, 8.27, 18.398], [5.569, 7.769, 23.273], [0.318, 10.356, 22.167], [7.096, 10.393, 14.87], [7.318, 3.664, 23.698], [7.328, 5.472, 20.103], [0.318, 8.917, 23.696], [9.067, 1.27, 21.686], [3.908, 2.575, 19.456], [3.906, 4.114, 17.996], [5.005, 0.446, 17.781], [4.732, 8.187, 17.086], [8.781, 1.519, 19.712], [0.426, 9.712, 18.201], [9.068, 7.77, 23.273], [9.07, 6.521, 21.689], [3.82, 6.473, 23.645], [5.568, 2.518, 23.272], [5.567, 1.268, 21.686], [0.319, 1.223, 23.639], [1.904, 1.909, 19.637], [7.317, 8.915, 23.697], [5.71, 8.809, 14.814], [5.567, 6.516, 21.689], [9.059, 0.37, 18.082], [9.069, 2.518, 23.272], [2.068, 7.77, 23.276], [9.472, 8.358, 18.749], [5.43, 5.565, 17.818], [0.319, 5.108, 22.174], [5.57, 9.24, 21.88], [3.82, 5.107, 22.171], [7.32, 1.222, 23.643], [3.632, 9.395, 18.374], [7.32, 5.105, 22.171], [2.068, 6.521, 21.692], [2.069, 2.518, 23.268], [7.32, 10.356, 22.169], [3.819, 3.664, 23.696], [1.802, 3.665, 12.488], [2.598, 6.158, 12.385], [0.858, 4.44, 15.357], [2.112, 0.465, 18.234], [1.403, 2.862, 15.771], [0.115, 3.86, 18.198], [9.504, 1.099, 16.498], [7.099, 7.649, 18.654], [0.661, 6.977, 15.027], [6.859, 3.304, 15.156], [5.136, 0.158, 11.677], [7.909, 9.286, 18.357], [3.454, 4.404, 14.447], [2.76, 2.776, 16.884], [0.078, 8.852, 14.18], [6.664, 7.078, 16.397], [1.805, 3.915, 18.838], [0.021, 2.504, 16.873], [9.56, 5.329, 14.27], [7.641, 9.199, 16.55]]}, "structure_after_r2SCAN": {"cell_angstrom": [10.5, 10.5, 29.0], "elements": "Si O O O O Si Si O O O Si O Si O O Si Si O Si Si O O O O O O O Si O O Si O O O O O O O Si O Si Si O O Si O Si O O O O Si O O O O Si O O O Si O O Si O O Si O O Si Si Si O O O O Hf O O Hf Hf O O O O O Hf O O O O O Hf O O O Hf O O O O O O Hf O O Hf Hf Hf O O O O O Hf O O Hf Hf Hf O O Hf O O Hf O O O O Hf Hf O O Hf O Hf O Hf Hf O Hf Hf O O O O O Al Al Al O O Dy O Al O O Dy Dy O O Dy O", "tags": "11111010010010001101010101001101001111001001101010010010000111100101101111211121121112111212112221221111212212122111111222222121212211222212222211111111111111111111", "positions_angstrom": [[1.522, 5.156, 11.95], [7.086, 8.602, 12.128], [2.898, 0.223, 11.743], [0.494, 0.953, 12.136], [0.637, 9.416, 15.763], [1.683, 9.349, 6.025], [9.449, 6.234, 9.68], [3.358, 4.165, 8.621], [4.925, 0.256, 5.783], [0.215, 5.737, 12.669], [9.61, 0.079, 6.21], [5.833, 0.377, 8.25], [4.1, 1.148, 11.264], [0.012, 7.313, 8.902], [5.95, 8.423, 5.453], [5.747, 9.278, 8.52], [8.484, 3.249, 9.909], [4.299, 2.466, 12.195], [7.364, 8.308, 6.298], [6.617, 4.604, 11.933], [2.105, 6.207, 7.869], [10.084, 4.563, 17.623], [8.967, 1.576, 6.032], [8.612, 0.222, 12.875], [4.511, 8.769, 7.574], [5.738, 8.666, 9.956], [7.072, 8.589, 7.881], [4.584, 9.181, 5.98], [8.999, 2.207, 11.028], [1.142, 8.878, 12.142], [1.116, 0.447, 8.33], [5.16, 5.33, 11.811], [8.209, 4.13, 6.722], [3.106, 8.949, 5.302], [8.836, 7.848, 13.715], [5.848, 2.428, 16.476], [7.122, 3.989, 10.486], [6.694, 3.473, 13.044], [8.014, 2.541, 6.954], [8.266, 6.064, 8.622], [8.17, 7.343, 12.283], [0.682, 6.831, 7.497], [0.907, 7.991, 6.419], [9.525, 2.612, 13.638], [5.653, 9.044, 11.48], [1.533, 2.036, 8.315], [9.506, 1.504, 12.417], [8.243, 2.182, 8.526], [1.566, 5.095, 10.327], [2.145, 10.183, 7.337], [6.48, 2.259, 6.546], [1.372, -0.218, 11.426], [10.131, 0.107, 7.767], [10.202, 5.732, 6.841], [7.518, 5.884, 12.493], [7.892, 6.78, 6.128], [8.597, 5.654, 7.072], [3.987, 2.076, 7.355], [8.492, 9.428, 5.89], [9.057, 7.154, 10.957], [3.271, 3.008, 13.298], [3.754, 6.431, 9.96], [9.584, 4.544, 9.91], [5.31, 1.259, 6.987], [0.48, 10.253, 5.331], [3.714, 1.766, 9.829], [3.064, 2.584, 8.553], [1.184, -0.174, 9.82], [4.531, 8.006, 12.002], [2.675, 5.5, 9.188], [4.099, 6.508, 11.541], [4.753, 8.098, 15.282], [7.939, 9.742, 19.501], [6.134, 0.51, 14.438], [2.754, 8.657, 21.5], [3.718, 7.08, 14.639], [4.824, 0.775, 15.854], [8.532, 0.672, 15.443], [9.752, 8.657, 21.499], [2.803, 5.482, 15.326], [2.915, 5.846, 19.097], [4.504, 8.331, 23.313], [4.611, 7.173, 19.305], [3.453, 5.275, 17.168], [11.104, 2.118, 19.061], [2.749, 0.684, 21.299], [9.661, 5.809, 19.054], [7.868, 1.871, 19.022], [4.565, 4.641, 19.616], [6.253, 3.405, 21.499], [8.171, 4.733, 15.272], [9.754, 3.409, 21.502], [6.272, 5.916, 19.169], [2.86, 1.688, 14.203], [4.502, 0.638, 23.253], [1.002, 5.89, 23.264], [4.504, 9.77, 21.782], [3.928, 9.43, 15.687], [8.003, 5.889, 23.258], [2.754, 3.409, 21.498], [1.034, 5.294, 19.681], [0.906, -0.431, 19.668], [4.677, 9.875, 19.738], [6.248, 0.725, 19.162], [1.005, 3.079, 23.312], [2.416, 7.633, 18.113], [6.252, 7.185, 22.889], [1.002, 9.772, 21.784], [7.686, 9.688, 14.356], [8.001, 3.079, 23.314], [7.99, 4.874, 19.728], [1.002, 8.333, 23.312], [9.75, 0.685, 21.302], [4.62, 1.99, 19.127], [4.584, 3.521, 17.682], [5.69, -0.194, 17.441], [5.237, 7.549, 16.76], [9.539, 0.926, 19.306], [1.046, 9.062, 17.842], [9.752, 7.185, 22.89], [9.754, 5.936, 21.305], [4.504, 5.889, 23.261], [6.252, 1.933, 22.888], [6.25, 0.684, 21.303], [1.002, 0.639, 23.255], [2.604, 1.366, 19.198], [8.001, 8.33, 23.313], [6.175, 8.161, 14.529], [6.25, 5.932, 21.305], [9.669, -0.3, 17.715], [9.753, 1.934, 22.888], [2.752, 7.186, 22.893], [10.08, 7.735, 18.398], [6.092, 4.956, 17.464], [1.003, 4.524, 21.79], [6.254, 8.655, 21.497], [4.504, 4.523, 21.788], [8.003, 0.638, 23.26], [4.249, 8.781, 18.099], [8.003, 4.521, 21.787], [2.751, 5.936, 21.308], [2.753, 1.934, 22.885], [8.004, 9.772, 21.786], [4.502, 3.08, 23.313], [1.915, 3.7, 12.637], [2.74, 6.163, 12.389], [1.513, 3.804, 15.817], [2.736, -0.219, 17.952], [2.021, 2.138, 15.65], [0.815, 3.339, 17.669], [10.058, 0.305, 16.08], [7.691, 7.07, 18.275], [0.987, 6.279, 15.197], [7.399, 2.646, 14.806], [5.38, 0.141, 11.514], [8.521, 8.682, 17.974], [3.862, 4.088, 14.364], [3.37, 1.974, 16.735], [0.584, 8.023, 13.94], [7.195, 6.538, 16.026], [2.5, 3.403, 18.481], [0.561, 1.674, 16.492], [10.153, 4.542, 14.515], [8.226, 8.552, 16.19]]}, "notes_on_the_results": {"known_limit": "Where our DFT code holds a lanthanide's 4f shell in the core, it uses pslibrary's PAW files with an added f projector. That projector was set by agreement with VASP, so a repeat in VASP isn't wholly independent. "}, "run_times": ["melt and quench of 2 cells with the learned potential PET-MAD, 64 runs (164 atoms): 2,225 to 6,183 s each on 4 vCPUs (AMD EPYC, Intel Xeon).", "r²SCAN relaxation in our DFT code, 128 runs (164 atoms): 113 to 864 s each on 16 vCPUs (AMD EPYC, Intel Xeon).", "HSE06 single point in our DFT code, 4 runs (164 atoms): 510 to 821 s each on 16 vCPUs (AMD EPYC, Intel Xeon)."]}